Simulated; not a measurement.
{"formula": "Mg2AlSn", "space_group": "P2_1/m", "property": "optical response and colour of a metal", "method": {"name": "r²SCAN", "program": "dft", "known_error": "In our tests on 21 metals, its reflectance near 633 nm missed the measured one by 4 percentage points in the median, but by 19 to 28 in copper, TiN and AuAl₂, and in an earlier test by 38 in VN."}, "notes": ["The spectrum is that of independent particles, without local fields or spin–orbit coupling. The free electrons' damping isn't calculated, but taken as 0.1 eV. The transitions between bands are smeared by 0.1 eV, and their lifetimes, which would smooth peaks and dips, are left out.", "A reflectance is a flat surface's at normal incidence, and the colour is that of its mirror reflection in daylight. They and ε are means over polarisations. The film is free-standing and has that mean ε, and the sunlight is AM1.5G. The sphere is far smaller than the wavelength, and a value for a range is a mean over photon energy.", "The lowest plasmon is taken as the first energy at which ε₁ rises through zero with an ε₂ under 2, or under 5 if that zero is sharp. The strongest peak of energy loss can lie far higher. Over 8 eV ε₁ often grazes zero, so the plasmon can be many eV wide, and another zero could have counted. Its energy hasn't been tested against measurement."], "values": {"unscreened_plasma_energy_of_free_electrons_eV": 4.74, "least_unscreened_plasma_energy_over_polarisations_eV": 3.43, "polarisation_of_plasmon_and_onset": "in the direction in which the crystal conducts best", "lowest_plasmon_eV": 13.0, "interband_onset_eV": null, "reflectance_percent": {"450 nm": 72, "550 nm": 67, "633 nm": 62, "650 nm": 60}, "permittivity_at_633_nm": {"ε1": 18, "ε2": 44}, "interband_ε2": {"0.5 eV": 17, "0.75 eV": 13, "1 eV": 11, "1.25 eV": 14, "1.5 eV": 24, "2 eV": 45, "3 eV": 18, "5 eV": 3.1}, "colour_CIELAB": {"L*": 85, "a*": -1, "b*": -5, "C*": 5}, "sunlight_absorbed_by_an_opaque_piece_percent": 39, "daylight_through_a_10_nm_film_percent": 8, "width_of_hyperbolic_range_eV": 0.0, "absorption_of_a_small_sphere_in_water_um2_per_um3": {"400 to 700 nm": 7.0, "700 to 1350 nm": 4.1}, "mean_interband_ε2_from_800_to_2500_nm": 14}, "structure": {"cell": {"a": 5.481, "b": 4.291, "c": 8.104, "beta": 102.53}, "sites": [["Mg", "2e", 0.1997, 0.25, 0.4343], ["Mg", "2e", 0.6749, 0.25, 0.9306], ["Al", "2e", 0.626, 0.25, 0.2972], ["Sn", "2e", 0.117, 0.25, 0.7946]], "relaxed_in": "r²SCAN", "starting_structure": "a guess, made by putting other elements into a known structure and scaling its cell"}, "ground_state": {"method": "r²SCAN", "program": "dft", "energy_above_hull_meV_per_atom": 185, "magnetic_order": "none"}, "notes_on_the_results": {"notes": ["The free electrons' plasma energy is 4.74 eV (5.5 at 39° from c, 5.0 along b and 3.4 at 27° from a). The plasmon is given for light polarised in the direction in which the crystal conducts best. That polarisation's ε₁ first rises through zero at 1.18 eV, but with an ε₂ of 11 that is too damped to count as a plasmon. The lowest zero that is sharp, or has little loss, is the plasmon at 13.00 eV.", "Up to 8 eV, the mean ε₂ of the transitions between bands has a local peak of 47 at 2.1 eV. For light polarised in the direction in which the crystal conducts best, the ε₂ of the transitions between bands is already over 1 at 0.3 eV, the lowest energy that is looked at, so no onset is given. A clear window, in which it stays under 1 just above the plasmon, is looked for only where the plasmon lies under 5 eV.", "Between 0.5 and 5 eV, a small sphere of it in water absorbs with its most prominent peak at 1.13 eV, where its cross-section for each volume is 5.6 μm² per μm³ and ε is −3.5 + 10i for the polarisation that absorbs most. By 5 eV that cross-section has risen further, to 82. The sphere's plasmon needs ε₁ near −3.5 and a small ε₂.", "From 0.67 eV to 1.18 eV, ε₁ is negative for one polarisation and positive for another, and that is the widest of several such stretches. But to count as hyperbolic it has to be larger in size than ε₂ in both, and no such range is 0.05 eV wide. Within that stretch it comes nearest at 1.01 eV, where ε is −12 + 12i at 37° from c and 13 + 13i at 24° from a."]}, "run_times": {"this_property": ["r²SCAN single point with independent-particle optics (8 atoms, 320 k-points, 80-point k-mesh for the optics, 91 bands, k·p interpolation between the k-points): 80 s on 4 vCPUs (AMD EPYC)."]}}